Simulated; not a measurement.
{"series": "Ions by the loss of C2H5 from alkylamines, in the gas", "what_changes": "the number and sort of alkyl groups", "about": "These values are gathered from the members' own records, and the series may have further members that aren't given here. A pair of members is compared in the methods that have both. The methods disagree on it if two put it in opposite orders, each by more than any stated margin, and it's otherwise too close to tell if one is within that margin. Signs are counted likewise. A percentage is null where the mean size is within the margin. Agreement between methods doesn't show that they're right.", "quantities": [{"quantity": "the threshold at 0 K of dissociative attachment, with the electron on what is lost, in eV", "methods_and_checks": ["A threshold is the least energy that an electron has to bring for the parts at rest, with no barrier or resonance calculated, and a negative one means that the step gives out energy. Single points in PySCF, in a triple-zeta basis with diffuse functions (quadruple zeta for CCSD(T)), on ωB97X-D3(BJ) structures, with a shared spin–orbit shift and, unless the value is vertical, zero-point energy. A member may never have been made. Each ion has the lowest form that any start reached. Other isomers weren't searched for, and may lie lower. Thresholds of attachment aren't checked against measurements."], "members": [{"member": "e⁻ + NEtMe2 → NMe2 + C2H5⁻", "ωB97M-V": 3.5, "PBE0-D3(BJ)": 3.49, "r²SCAN-D4": 3.29, "B2GP-PLYP-D3(BJ)": 3.52, "CCSD(T)": 3.53}, {"member": "e⁻ + HNEt2 → NHEt + C2H5⁻", "ωB97M-V": 3.68, "PBE0-D3(BJ)": 3.7, "r²SCAN-D4": 3.5, "B2GP-PLYP-D3(BJ)": 3.7, "CCSD(T)": 3.69}, {"member": "e⁻ + NEt3 → NEt2 + C2H5⁻", "ωB97M-V": 3.37, "PBE0-D3(BJ)": 3.35, "r²SCAN-D4": 3.14, "B2GP-PLYP-D3(BJ)": 3.39, "CCSD(T)": 3.41}], "agreement": {"margin": 0.05, "all methods": {"on_each_member's_sign": {"agree": 3, "disagree": 0}, "on_each_pair's_order": {"agree": 3, "disagree": 0}}, "PBE0-D3(BJ) against ωB97M-V": {"on_each_member's_sign": {"agree": 3, "disagree": 0}, "on_each_pair's_order": {"agree": 3, "disagree": 0}, "mean_difference": -0.00333, "mean_absolute_difference_as_percent_of_the_mean_size": 0.5, "mean_absolute_difference_in_changes_between_members_as_percent_of_their_mean_size": 12.9}, "r²SCAN-D4 against ωB97M-V": {"on_each_member's_sign": {"agree": 3, "disagree": 0}, "on_each_pair's_order": {"agree": 3, "disagree": 0}, "mean_difference": -0.207, "mean_absolute_difference_as_percent_of_the_mean_size": 5.9, "mean_absolute_difference_in_changes_between_members_as_percent_of_their_mean_size": 16.1}, "B2GP-PLYP-D3(BJ) against ωB97M-V": {"on_each_member's_sign": {"agree": 3, "disagree": 0}, "on_each_pair's_order": {"agree": 3, "disagree": 0}, "mean_difference": 0.02, "mean_absolute_difference_as_percent_of_the_mean_size": 0.6, "mean_absolute_difference_in_changes_between_members_as_percent_of_their_mean_size": 0.0}, "CCSD(T) against ωB97M-V": {"on_each_member's_sign": {"agree": 3, "disagree": 0}, "on_each_pair's_order": {"agree": 3, "disagree": 0}, "mean_difference": 0.0267, "mean_absolute_difference_as_percent_of_the_mean_size": 0.8, "mean_absolute_difference_in_changes_between_members_as_percent_of_their_mean_size": 9.7}}}, {"quantity": "the threshold at 0 K of dissociative ionisation, in eV", "methods_and_checks": ["A threshold is the least energy that an electron has to bring for the parts at rest, with no barrier or resonance calculated, and a negative one means that the step gives out energy. Single points in PySCF, in a triple-zeta basis with diffuse functions (quadruple zeta for CCSD(T)), on ωB97X-D3(BJ) structures, with a shared spin–orbit shift and, unless the value is vertical, zero-point energy. A member may never have been made. Each ion has the lowest form that any start reached. Other isomers weren't searched for, and may lie lower. The check that follows covers only the members that are marked as within it. On 16 measured thresholds of dissociative ionisation (of halomethanes, three hydrides and three carbonyls), ωB97M-V is off by a mean of 0.25 eV (2.1%), which passes the limit of 3% that was set beforehand, as do its trends."], "members": [{"member": "e⁻ + NEtMe2 → NMe2⁺ (rearranged) + C2H5 + 2 e⁻", "note": "NMe2⁺ has 1 stretched or broken C–H bond (1.97 Å) and 1 new N–H contact at a bonding distance (1.02 Å). So this value isn't comparable with an intact ion's.", "ωB97M-V": 9.01, "PBE0-D3(BJ)": 8.99, "r²SCAN-D4": 8.84, "B2GP-PLYP-D3(BJ)": 8.91, "CCSD(T)": 9.04}, {"member": "e⁻ + HNEt2 → NHEt⁺ (rearranged) + C2H5 + 2 e⁻", "note": "NHEt⁺ has 1 stretched or broken C–H bond (2.01 Å) and 1 new N–H contact at a bonding distance (1.02 Å). So this value isn't comparable with an intact ion's.", "ωB97M-V": 8.72, "PBE0-D3(BJ)": 8.7, "r²SCAN-D4": 8.52, "B2GP-PLYP-D3(BJ)": 8.66, "CCSD(T)": 8.82}, {"member": "e⁻ + NEt3 → NEt2⁺ (rearranged) + C2H5 + 2 e⁻", "note": "NEt2⁺ has 1 stretched or broken C–H bond (1.97 Å) and 1 new N–H contact at a bonding distance (1.02 Å). So this value isn't comparable with an intact ion's.", "ωB97M-V": 8.22, "PBE0-D3(BJ)": 8.13, "r²SCAN-D4": 7.97, "B2GP-PLYP-D3(BJ)": 8.12, "CCSD(T)": 8.3}], "agreement": {"margin": 0.05, "all methods": {"on_each_member's_sign": {"agree": 3, "disagree": 0}, "on_each_pair's_order": {"agree": 3, "disagree": 0}}, "PBE0-D3(BJ) against ωB97M-V": {"on_each_member's_sign": {"agree": 3, "disagree": 0}, "on_each_pair's_order": {"agree": 3, "disagree": 0}, "mean_difference": -0.0433, "mean_absolute_difference_as_percent_of_the_mean_size": 0.5, "mean_absolute_difference_in_changes_between_members_as_percent_of_their_mean_size": 8.9}, "r²SCAN-D4 against ωB97M-V": {"on_each_member's_sign": {"agree": 3, "disagree": 0}, "on_each_pair's_order": {"agree": 3, "disagree": 0}, "mean_difference": -0.207, "mean_absolute_difference_as_percent_of_the_mean_size": 2.4, "mean_absolute_difference_in_changes_between_members_as_percent_of_their_mean_size": 10.1}, "B2GP-PLYP-D3(BJ) against ωB97M-V": {"on_each_member's_sign": {"agree": 3, "disagree": 0}, "on_each_pair's_order": {"agree": 3, "disagree": 0}, "mean_difference": -0.0867, "mean_absolute_difference_as_percent_of_the_mean_size": 1.0, "mean_absolute_difference_in_changes_between_members_as_percent_of_their_mean_size": 5.1}, "CCSD(T) against ωB97M-V": {"on_each_member's_sign": {"agree": 3, "disagree": 0}, "on_each_pair's_order": {"agree": 3, "disagree": 0}, "mean_difference": 0.07, "mean_absolute_difference_as_percent_of_the_mean_size": 0.8, "mean_absolute_difference_in_changes_between_members_as_percent_of_their_mean_size": 8.9}}}, {"quantity": "the threshold at 0 K of dissociative attachment, with the electron on what remains, in eV", "methods_and_checks": ["A threshold is the least energy that an electron has to bring for the parts at rest, with no barrier or resonance calculated, and a negative one means that the step gives out energy. Single points in PySCF, in a triple-zeta basis with diffuse functions (quadruple zeta for CCSD(T)), on ωB97X-D3(BJ) structures, with a shared spin–orbit shift and, unless the value is vertical, zero-point energy. A member may never have been made. Each ion has the lowest form that any start reached. Other isomers weren't searched for, and may lie lower. Thresholds of attachment aren't checked against measurements."], "members": [{"member": "e⁻ + NEtMe2 → NMe2⁻ + C2H5", "ωB97M-V": 2.79, "PBE0-D3(BJ)": 2.7, "r²SCAN-D4": 2.45, "B2GP-PLYP-D3(BJ)": 2.72, "CCSD(T)": 2.8}, {"member": "e⁻ + HNEt2 → NHEt⁻ + C2H5", "ωB97M-V": 2.91, "PBE0-D3(BJ)": 2.9, "r²SCAN-D4": 2.65, "B2GP-PLYP-D3(BJ)": 2.85, "CCSD(T)": 2.88}, {"member": "e⁻ + NEt3 → NEt2⁻ + C2H5", "ωB97M-V": 2.47, "PBE0-D3(BJ)": 2.38, "r²SCAN-D4": 2.1, "B2GP-PLYP-D3(BJ)": 2.38, "CCSD(T)": 2.45}], "agreement": {"margin": 0.05, "all methods": {"on_each_member's_sign": {"agree": 3, "disagree": 0}, "on_each_pair's_order": {"agree": 3, "disagree": 0}}, "PBE0-D3(BJ) against ωB97M-V": {"on_each_member's_sign": {"agree": 3, "disagree": 0}, "on_each_pair's_order": {"agree": 3, "disagree": 0}, "mean_difference": -0.0633, "mean_absolute_difference_as_percent_of_the_mean_size": 2.3, "mean_absolute_difference_in_changes_between_members_as_percent_of_their_mean_size": 18.2}, "r²SCAN-D4 against ωB97M-V": {"on_each_member's_sign": {"agree": 3, "disagree": 0}, "on_each_pair's_order": {"agree": 3, "disagree": 0}, "mean_difference": -0.323, "mean_absolute_difference_as_percent_of_the_mean_size": 11.9, "mean_absolute_difference_in_changes_between_members_as_percent_of_their_mean_size": 25.0}, "B2GP-PLYP-D3(BJ) against ωB97M-V": {"on_each_member's_sign": {"agree": 3, "disagree": 0}, "on_each_pair's_order": {"agree": 3, "disagree": 0}, "mean_difference": -0.0733, "mean_absolute_difference_as_percent_of_the_mean_size": 2.7, "mean_absolute_difference_in_changes_between_members_as_percent_of_their_mean_size": 6.8}, "CCSD(T) against ωB97M-V": {"on_each_member's_sign": {"agree": 3, "disagree": 0}, "on_each_pair's_order": {"agree": 3, "disagree": 0}, "mean_difference": -0.0133, "mean_absolute_difference_as_percent_of_the_mean_size": 0.7, "mean_absolute_difference_in_changes_between_members_as_percent_of_their_mean_size": 9.1}}}]}